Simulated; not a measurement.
{"formula": "Pr3IrO7", "space_group": "Cmcm", "property": "a calculation that gave no result", "of": {"calculation": "the electrons' response", "settings": {"functional": "hse06"}}, "method": {"name": "the electrons' response in HSE06, for the crystal as relaxed in r²SCAN", "program": "our DFT code"}, "notes": ["The remaining notes are on the crystal's structure and ground state.", "A real form can lie above another if it is made at high pressure or temperature. DFT can also misrank two forms, as r²SCAN puts rutile above anatase, and hcp Co above bcc.", "Pr is calculated as trivalent, with its 4f electrons held in the core, so their moment and levels are left out. Its PAW file is pslibrary's, regenerated with an added f projector that was set by agreement with VASP.", "Pr's filled 4f level can really lie above the anions' bands, and narrow the gap greatly.", "The ground state's values with spin–orbit coupling are our DFT code's without it, plus the changes that VASP finds in r²SCAN, since our DFT code can't add it with our PAW files that hold 4f electrons in the core.", "The magnetic orders were compared without spin–orbit coupling, which is strong on Ir, and can change which is lowest.", "r²SCAN can choose the wrong magnetic order, or give one to a crystal that really has none."], "caution": "The crystal's structure or ground state is in some doubt; see the notes after the results.", "structure": {"cell": {"a": 11.129, "b": 7.445, "c": 7.567}, "sites": [["Pr", "4a", 0, 0, 0], ["Pr", "8g", 0.2204, 0.3112, 0.25], ["Ir", "4b", 0, 0.5, 0], ["O", "4c", 0, 0.4098, 0.25], ["O", "8g", 0.131, 0.0278, 0.25], ["O", "16h", 0.1254, 0.3184, 0.541]], "relaxed_in": "r²SCAN", "starting_structure": "a calculated one from the Materials Project"}, "ground_state": {"method": "r²SCAN", "program": "our DFT code", "energy_above_hull_meV_per_atom": 6, "magnetic_order_without_4f_moments": "antiferromagnetic"}, "notes_on_the_results": {"notes": ["It was stopped before it finished.", "The remaining notes are on the crystal's structure and ground state.", "The crystal lies 6 meV per atom above another structure of this formula, one built by analogy with a form of Pr₃MoO₇, in space group P2_12_12_1.", "The ground state's band edges weren't searched for again with spin–orbit coupling, so its gap with that may be too wide.", "Without a U, the gap in r²SCAN of a compound with moments on an open d shell can be several times too narrow.", "By the formula's charges, its Ir has four 5d electrons, and in an octahedron spin–orbit coupling usually leaves such an ion with no moment (J = 0). So the real crystal may well have no moments on Ir, and no order of them. In our tests K₂OsBr₆ and Ba₂YIrO₆ kept their moments even with the coupling, though both are really non-magnetic (Warzanowski et al., doi:10.1103/PhysRevB.108.125120, 2023; and Hammerath et al., arXiv:1707.06027, 2017)."]}, "run_times": {"this_calculation": ["Our DFT code, HSE06 single point (44 atoms, 18 k-points, spin-polarised): 32 min on 16 vCPUs (AMD EPYC).", "Our DFT code, HSE06 DFPT permittivity and Born charges with their ground state, unfinished (44 atoms, 18 k-points, spin-polarised): 10 h on 32 vCPUs (Intel Xeon).", "Together these used 328 vCPU-hours."]}}